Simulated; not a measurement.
{"formula": "AgInSn3", "space_group": "C2/m", "property": "Bader charges", "method": {"name": "r²SCAN, with Bader's analysis of the density", "program": "our DFT code", "known_error": "In our tests on over 100 crystals, our DFT code's and VASP's mean charges of an element differed by 0.01 e in the median, and by about 0.3 e at most, in perchlorates, where our DFT code's match a calculation with all the electrons."}, "notes": ["Sites are numbered by element in the order of the structure's list, and are given only where an element's atoms differ by 0.05 e or more.", "A Bader charge is not an oxidation state: in a salt it's usually smaller, and in an alloy it also counts how the atoms share the space.", "Our own script averages the atoms' charges, and gives any maximum of the density on a bond between two like atoms of a non-metal or metalloid to those atoms.", "Electrons between the atoms, as in an electride, count as an atom's unless the density has a maximum there.", "The values leave out spin–orbit coupling.", "The remaining notes are on the crystal's structure and ground state.", "r²SCAN puts grey tin, the reference for Sn, about 0.1 eV per atom too far below white tin, the metal (against the real difference in Mehl et al., arXiv:2010.07168). So a metal's formation energy can be about 0.1 eV too high for each Sn atom, as our fit to measured intermetallics also finds, with a wide scatter. That changes its energy above the hull only where elemental Sn is a competing phase."], "structure": {"cell": {"a": 10.279, "b": 8.694, "c": 6.406, "beta": 113.56}, "sites": [["Ag", "4i", 0.2497, 0, 0.0044], ["In", "4i", 0.0642, 0, 0.2617], ["Sn", "4i", 0.4341, 0, 0.7384], ["Sn", "8j", 0.1638, 0.2488, 0.6571]], "relaxed_in": "r²SCAN", "starting_structure": "a calculated one from the Alexandria database"}, "values": {"mean_charges_e": {"Ag": -0.32, "In": 0.21, "Sn": 0.04}, "charges_of_unlike_sites_e": {"Sn1": 0.07, "Sn2": 0.02}, "mean_basin_volumes_Å3": {"Ag": 22.4, "In": 26.1, "Sn": 27.6}}, "ground_state": {"method": "r²SCAN", "program": "our DFT code", "energy_above_hull_meV_per_atom": 169, "magnetic_order": "none"}, "run_times": {"this_property": ["Our DFT code, r²SCAN single point with Bader charges (10 atoms, 384 k-points): 18 s on 16 vCPUs (AMD EPYC)."]}}